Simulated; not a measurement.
{"formula": "FeRh2", "space_group": "P-3m1", "property": "band gap", "method": {"name": "HSE06, without phonons or spin–orbit coupling", "program": "dft", "known_error": "In our tests HSE06 closed several narrow gaps, of up to 0.3 eV, and an optical one of 0.75 eV. A zero can also be false where the real crystal has a lower symmetry."}, "notes": ["The remaining notes are on the crystal's structure and ground state.", "r²SCAN puts the magnetic metals Cr, Fe and Co too low in energy beside many of their compounds, so one that has been made can seem unstable, most of all where that element is among its competing phases.", "r²SCAN can give a metal moments that are too large, or that the real one lacks, and can choose the wrong order."], "caution": "The crystal's structure or ground state is in some doubt; see the notes after the results.", "values": {"band_gap_eV": 0.0}, "structure": {"cell": {"a": 2.697, "c": 6.4}, "sites": [["Fe", "1a", 0, 0, 0], ["Rh", "2d", "1/3", "2/3", 0.3199]], "relaxed_in": "r²SCAN", "starting_structure": "a calculated one from the Alexandria database"}, "ground_state": {"method": "r²SCAN", "program": "dft", "energy_above_hull_meV_per_atom": 108, "band_gap_eV": 0.0, "magnetic_order": "antiferromagnetic"}, "notes_on_the_results": {"notes": ["The remaining notes are on the crystal's structure and ground state.", "Another structure of this formula, one from Alexandria in space group Cmmm, lies 48 meV per atom below the crystal."]}, "run_times": {"this_property": ["HSE06 single point with band energies (6 atoms, 225 k-points, bands at 8 k-points, spin-polarised): 47 s on 16 vCPUs (AMD EPYC).", "HSE06 single point (6 atoms, 225 k-points, spin-polarised): 15 s on 16 vCPUs (Intel Xeon).", "Together these used 17 vCPU-minutes."]}}